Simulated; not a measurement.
{"formula": "Rh12Ir3Pt", "space_group": "P4/mmm", "property": "optical response and colour of a metal", "method": {"name": "r²SCAN", "program": "dft", "known_error": "In our tests on 21 metals, its reflectance near 633 nm missed the measured one by 4 percentage points in the median, but by 19 to 28 in copper, TiN and AuAl₂, and in an earlier test by 38 in VN."}, "notes": ["The spectrum is that of independent particles, without local fields or spin–orbit coupling. The free electrons' damping isn't calculated, but taken as 0.1 eV. The transitions between bands are smeared by 0.1 eV, and their lifetimes, which would smooth peaks and dips, are left out.", "A reflectance is a flat surface's at normal incidence, and the colour is that of its mirror reflection in daylight. They and ε are means over polarisations. The film is free-standing and has that mean ε, and the sunlight is AM1.5G. The sphere is far smaller than the wavelength, and a value for a range is a mean over photon energy.", "The lowest plasmon is taken as the first energy at which ε₁ rises through zero with an ε₂ under 2, or under 5 if that zero is sharp. The strongest peak of energy loss can lie far higher. Over 8 eV ε₁ often grazes zero, so the plasmon can be many eV wide, and another zero could have counted. Its energy hasn't been tested against measurement."], "structure": {"cell": {"a": 3.815, "c": 15.278}, "sites": [["Rh", "1a", 0, 0, 0], ["Rh", "1b", 0, 0, 0.5], ["Rh", "2g", 0, 0, 0.2485], ["Rh", "4i", 0, 0.5, 0.1245], ["Rh", "4i", 0, 0.5, 0.3722], ["Ir", "1c", 0.5, 0.5, 0], ["Ir", "2h", 0.5, 0.5, 0.2503], ["Pt", "1d", 0.5, 0.5, 0.5]], "relaxed_in": "r²SCAN", "starting_structure": "a calculated one from the Alexandria database"}, "values": {"unscreened_plasma_energy_of_free_electrons_eV": 7.69, "least_unscreened_plasma_energy_over_polarisations_eV": 7.11, "polarisation_of_plasmon_and_onset": "across c", "lowest_plasmon_eV": 9.06, "interband_onset_eV": null, "reflectance_percent": {"450 nm": 77, "550 nm": 81, "633 nm": 81, "650 nm": 81}, "permittivity_at_633_nm": {"ε1": -37, "ε2": 35}, "interband_ε2": {"0.5 eV": 135, "0.75 eV": 73, "1 eV": 57, "1.25 eV": 50, "1.5 eV": 47, "2 eV": 33, "3 eV": 16, "5 eV": 3.8}, "plasmonic_quality_−ε1/ε2_at_633_nm": 1.0, "colour_CIELAB": {"L*": 92, "a*": -1, "b*": 3, "C*": 3}, "sunlight_absorbed_by_an_opaque_piece_percent": 17, "daylight_through_a_10_nm_film_percent": 10, "width_of_hyperbolic_range_eV": 0.0, "absorption_of_a_small_sphere_in_water_um2_per_um3": {"400 to 700 nm": 6.5, "700 to 1350 nm": 1.5}, "mean_interband_ε2_from_800_to_2500_nm": 65}, "ground_state": {"method": "r²SCAN", "program": "dft", "energy_above_hull_meV_per_atom": 6, "magnetic_order": "none"}, "notes_on_the_results": {"notes": ["The free electrons' plasma energy is 7.69 eV (8.0 across c and 7.1 along c). The plasmon is given for light polarised across c, where the crystal conducts best. With the transitions between bands, the lowest plasmon lies at 9.06 eV, where that polarisation's ε₁ rises through zero and ε₂, with the free electrons' part, is 1.6.", "For light polarised across c, the ε₂ of the transitions between bands is already over 1 at 0.3 eV, the lowest energy that is looked at, so no onset is given. A clear window, in which it stays under 1 just above the plasmon, is looked for only where the plasmon lies under 5 eV.", "The absorption of a small sphere of it in water has no strong, clear peak between 0.5 and 5 eV, but rises to 83 μm² per μm³ by 5 eV. The sphere's plasmon needs ε₁ near −3.5 and a small ε₂."]}, "run_times": {"this_property": ["r²SCAN single point with independent-particle optics (16 atoms, 256 k-points, 128-point k-mesh for the optics, 292 bands, k·p interpolation between the k-points): 9.6 min on 4 vCPUs (Intel Xeon)."]}}